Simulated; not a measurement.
{"formula": "K4BaSi3O9", "space_group": "Ama2", "property": "electronic permittivity and Born charges", "method": {"name": "HSE06 perturbation theory, with the ions held, on the structure from r²SCAN", "program": "dft", "known_error": "In our tests of HSE06 on 19 crystals without moments, the electronic permittivity was typically 2% from the measured one, and at worst 35% too low."}, "notes": ["The indices and the reflectance, at normal incidence, hold well below the gap and above the vibrations, and the polarisability is by Clausius and Mossotti's relation. A single permittivity is a mean over directions, and the single index and the reflectance follow from the mean electronic permittivity. The principal indices are listed lowest first, and the birefringence is their spread.", "Tensors have x along a and y in the plane of a and b, and a Born tensor is that of the atom at its site's listed position, with a row for each direction of the field. An element's sites are numbered in the structure's order.", "The structure's stability wasn't tested in HSE06.", "The remaining notes are on the crystal's structure and ground state.", "The gap in r²SCAN is typically 20 to 30% too narrow, by our tests."], "values": {"electronic_permittivity": 2.5, "refractive_index": 1.58, "principal_refractive_indices": [1.58, 1.583, 1.584], "birefringence": 0.004, "reflectance_below_the_gap": 0.051, "electronic_polarisability_Å3_per_formula_unit": 21.6, "electronic_permittivity_tensor": [[2.51, 0, 0], [0, 2.51, 0], [0, 0, 2.5]], "born_charges_e": [{"site": "K1", "mean": 1.18, "tensor": [[1.17, -0.04, 0], [-0.03, 1.14, 0], [0, 0, 1.23]]}, {"site": "K2", "mean": 1.19, "tensor": [[1.18, 0.03, 0], [0.06, 1.13, 0], [0, 0, 1.26]]}, {"site": "K3", "mean": 1.18, "tensor": [[1.23, 0, 0], [0, 1.17, -0.05], [0, -0.05, 1.13]]}, {"site": "K4", "mean": 1.2, "tensor": [[1.12, 0, 0], [0, 1.18, -0.07], [0, -0.11, 1.29]]}, {"site": "Ba", "mean": 2.62, "tensor": [[2.5, 0, 0], [0, 2.72, 0.05], [0, 0.06, 2.65]]}, {"site": "Si1", "mean": 3.07, "tensor": [[3.08, 0, 0], [0, 2.92, 0.21], [0, 0.27, 3.22]]}, {"site": "Si2", "mean": 3.04, "tensor": [[3.24, -0.11, 0.02], [-0.07, 3.14, -0.15], [0.06, 0.08, 2.73]]}, {"site": "O1", "mean": -1.92, "tensor": [[-1.39, 0.47, 0], [0.34, -3.2, 0], [0, 0, -1.15]]}, {"site": "O2", "mean": -1.76, "tensor": [[-1.4, 0, 0], [0, -2.09, 0.07], [0, 0.14, -1.79]]}, {"site": "O3", "mean": -1.85, "tensor": [[-1.36, 0, 0], [0, -1.81, -0.63], [0, -0.72, -2.39]]}, {"site": "O4", "mean": -1.77, "tensor": [[-1.69, 0.26, 0.14], [0.29, -1.68, -0.21], [0.19, -0.19, -1.93]]}, {"site": "O5", "mean": -1.81, "tensor": [[-2.21, -0.45, -0.18], [-0.51, -1.76, -0.09], [-0.1, 0, -1.45]]}, {"site": "O6", "mean": -1.92, "tensor": [[-2.41, 0.2, -1.0], [0.2, -1.28, 0.04], [-0.93, -0.03, -2.08]]}]}, "structure": {"cell": {"a": 11.141, "b": 8.117, "c": 11.974}, "sites": [["K", "4a", 0, 0, 0], ["K", "4a", 0, 0, 0.4725], ["K", "4b", 0.25, 0.0496, 0.6876], ["K", "4b", 0.25, 0.2422, 0.9696], ["Ba", "4b", 0.25, 0.0033, 0.2255], ["Si", "4b", 0.25, 0.2725, 0.4274], ["Si", "8c", 0.0266, 0.3028, 0.246], ["O", "4a", 0, 0, 0.7172], ["O", "4b", 0.25, 0.0814, 0.4619], ["O", "4b", 0.25, 0.4079, 0.5235], ["O", "8c", 0.0856, 0.2248, 0.1362], ["O", "8c", 0.0923, 0.2782, 0.7971], ["O", "8c", 0.132, 0.3065, 0.3452]], "relaxed_in": "r²SCAN", "starting_structure": "a calculated one from the Materials Project"}, "ground_state": {"method": "r²SCAN", "program": "dft", "energy_above_hull_meV_per_atom": 0, "magnetic_order": "none"}, "run_times": {"this_property": ["HSE06 single point (34 atoms, 8 k-points): 24 s on 16 vCPUs (AMD EPYC).", "HSE06 DFPT permittivity and Born charges with their ground state (34 atoms, 8 k-points, further k-points of its own for the field's response): 93 s on 32 vCPUs (Intel Xeon).", "Together these used 56 vCPU-minutes."]}}